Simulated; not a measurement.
{"formula": "TiIrSi", "space_group": "Pnma", "property": "orbital make-up of the electronic states", "method": {"name": "r²SCAN, with Löwdin's projections of the states", "program": "our DFT code", "known_error": "In our tests on 61 crystals, our DFT code and VASP agreed within 0.05 eV on a centre and 1 point on a share nine times in ten, but another choice of orbitals often changes a share by 10 to 60% of itself, and typically moves a centre by 0.1 eV, or by 0.3 for an early metal's d and 0.7 for a metal's p."}, "notes": ["Our DFT code projects the states on free atoms' orbitals, made orthogonal by Löwdin's method, and our own script averages over energy, so counts and shares are approximate.", "A shell's centre is the mean energy of the middle 80% of its filled states, over all its element's atoms, and its marks are the means around their 10% and 90% points. Its count includes its share of the bonds, so a formally empty shell has one too.", "Energies are from the Fermi level, and states are counted down to −12 eV, or −17 for Ti 3d and Si 3p. A shell may have gaps between its marks, so its centre is a mean and needn't be a level. Weight in a distant band can pull a mark far out, and the centre too.", "Densities of states are of both spins, and are converged to about 5%, except beside narrow peaks and in dips. Those at the Fermi level are averaged over about 0.1 eV, so beside a steep edge they take in its tail.", "The rest of the states lies in shells that aren't named, such as most elements' outer s, or in no orbital, as between the atoms. Most metals' empty p shells aren't projected on, so their neighbours' counts and shares take in part of that weight.", "These states are calculated without spin–orbit coupling, which would split Ir 5d."], "values": {"filled_shells": {"Ti 3d": {"electrons_per_atom": 2.9, "centre_eV": -2.14, "lower_mark_eV": -5.9, "upper_mark_eV": -0.2}, "Ir 5d": {"electrons_per_atom": 8.1, "centre_eV": -3.85, "lower_mark_eV": -6.3, "upper_mark_eV": -1.6}, "Si 3p": {"electrons_per_atom": 3.0, "centre_eV": -4.38, "lower_mark_eV": -6.8, "upper_mark_eV": -1.2}}, "states_at_the_fermi_level_per_eV_per_atom": 0.75, "mean_states_per_eV_per_atom_in_ranges_from_the_fermi_level": {"−1.5 to 0 eV": 0.55, "−0.3 to 0 eV": 0.64, "0 to 0.3 eV": 0.67, "0 to 1.5 eV": 0.74}, "shares_at_the_fermi_level_percent": {"Ti 3d": 62, "Ir 5d": 23, "Si 3p": 8, "the rest": 6}, "states_at_the_fermi_level_per_eV_per_atom_of_its_element": {"Ti 3d": 1.41, "Ir 5d": 0.53, "Si 3p": 0.19}}, "structure": {"cell": {"a": 6.259, "b": 3.85, "c": 7.199}, "sites": [["Ti", "4c", 0.0229, 0.25, 0.18], ["Ir", "4c", 0.156, 0.25, 0.5621], ["Si", "4c", 0.2726, 0.25, 0.8764]], "relaxed_in": "r²SCAN", "starting_structure": "a calculated one from the Materials Project"}, "ground_state": {"method": "r²SCAN", "program": "our DFT code", "energy_above_hull_meV_per_atom": 0, "magnetic_order": "none"}, "notes_on_the_results": {"notes": ["Within 1.5 eV of the Fermi level the density of states, per eV and atom and averaged over about 0.1 eV, is highest (1.21) at +1.25 eV. Within 1.5 eV of the Fermi level it is lowest (0.29) at +0.60 eV."]}, "run_times": {"this_property": ["Our DFT code, r²SCAN single point with density of states (12 atoms, 270 k-points, 1,683-point k-mesh for the density of states): 14 s on 16 vCPUs (AMD EPYC)."]}}